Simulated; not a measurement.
{"formula": "ScMgCu4In2", "space_group": "P4/mmm", "property": "electric field gradients and quadrupole couplings", "method": {"name": "r²SCAN", "program": "dft", "known_error": "In our tests on 74 crystals, 83 quadrupole couplings of various elements lay typically 10% from the measured ones, and within 25% four times in five, though small ones can be far off."}, "notes": ["The gradients are for atoms at rest. Vzz is the tensor's principal value of largest size. A coupling is the size of eQVzz/h, for the isotope's tabulated quadrupole moment Q (Stone, IAEA, INDC(NDS)-0833, 2021). A site's number counts its element's sites in the structure's order.", "Spin–orbit coupling is left out, which can move the gradients at and beside In. In our tests it moved some heavy elements' by next to nothing, and Bi's in Bi₂Se₃ by over half."], "caution": "Some of these results are doubtful; see the notes after them.", "values": {"sites": {"Sc": {"Vzz_1e21_V_per_m2": -0.41, "asymmetry": 0.0, "isotope": "45Sc", "quadrupole_coupling_size_MHz": 2.17, "highest_NQR_line_MHz": 0.465}, "Mg": {"Vzz_1e21_V_per_m2": 0.17, "asymmetry": 0.0, "isotope": "25Mg", "quadrupole_coupling_size_MHz": 0.83, "highest_NQR_line_MHz": 0.249}, "Cu": {"Vzz_1e21_V_per_m2": -0.25, "asymmetry": 0.9, "Vzz_axis": "at right angles to c", "isotope": "63Cu", "quadrupole_coupling_size_MHz": 1.31, "highest_NQR_line_MHz": 0.737}, "In1": {"Vzz_1e21_V_per_m2": -9.23, "asymmetry": 0.0, "isotope": "115In", "quadrupole_coupling_size_MHz": 172, "highest_NQR_line_MHz": 28.7}, "In2": {"Vzz_1e21_V_per_m2": 8.15, "asymmetry": 0.0, "isotope": "115In", "quadrupole_coupling_size_MHz": 152, "highest_NQR_line_MHz": 25.4}}}, "structure": {"cell": {"a": 4.488, "c": 6.327}, "sites": [["Sc", "1a", 0, 0, 0], ["Mg", "1d", 0.5, 0.5, 0.5], ["Cu", "4i", 0, 0.5, 0.2504], ["In", "1b", 0, 0, 0.5], ["In", "1c", 0.5, 0.5, 0]], "relaxed_in": "r²SCAN", "starting_structure": "a calculated one from the Open Quantum Materials Database"}, "ground_state": {"method": "r²SCAN", "program": "dft", "energy_above_hull_meV_per_atom": 61, "magnetic_order": "none"}, "notes_on_the_results": {"notes": ["At Cu, a coarser mesh of k-points changes the gradient by 10%.", "By Löwdin's projections, Cu's d orbitals hold 9.77 electrons, and dxy + dx²−y² − (dxz + dyz)/2 − dz² is +0.01, with z along the axis of Vzz. These counts move charge from anions to cations, so they compare only between sites with like neighbours, and to about 0.03 electron. A positive imbalance makes Vzz more positive, but uneven p orbitals, which aren't counted, often outweigh it.", "At Sc, Mg, In1 and In2, a coarser mesh of k-points may change the gradient by up to a quarter, or by 0.04 × 10²¹ V/m² where it is small.", "Where the asymmetry is near 1, Vzz's sign and axis say little."]}, "run_times": {"this_property": ["r²SCAN single point with electric field gradients (8 atoms, 2,916 k-points): 16 s on 16 vCPUs (AMD EPYC).", "r²SCAN single point with electric field gradients (8 atoms, 1,372 k-points): 32 s on 4 vCPUs (AMD EPYC).", "r²SCAN single point (8 atoms, 720 k-points): 27 s on 4 vCPUs (AMD EPYC).", "Together these used 8.2 vCPU-minutes."]}}